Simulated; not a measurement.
{"formula": "Ca2Cu6P5", "space_group": "I4/mmm", "property": "plasma frequency and Fermi velocity", "method": {"name": "r²SCAN", "program": "The DFT code and BoltzTraP2 26.3.1", "known_error": "In our tests on 28 metals, its plasma frequencies missed the measured ones by 13% in the median and were mostly too high, most of all in the magnets Fe and FeSn, at 1.7 and 2.6 times the measured."}, "notes": ["BoltzTraP2 interpolated the bands from 273 irreducible k-points. The sums over the Fermi surface are at 300 K, without spin–orbit coupling. The plasma frequency is Drude's, unscreened. All electrons are taken to have one mean free path λ, which isn't calculated. Correlations that make electrons heavier are left out."], "structure": {"cell": {"a": 3.984, "c": 24.503}, "sites": [["Ca", "4e", 0, 0, 0.149], ["Cu", "4d", 0, 0.5, 0.25], ["Cu", "8g", 0, 0.5, 0.0536], ["P", "2a", 0, 0, 0], ["P", "4e", 0, 0, 0.3024], ["P", "4e", 0, 0, 0.3944]], "relaxed_in": "r²SCAN", "starting_structure": "a calculated one from the Materials Project"}, "values": {"plasma_frequency_eV": 3.04, "rms_fermi_velocity_1e5_m_per_s": 5.53, "resistivity_times_mean_free_path_1e-16_ohm_m2": 31.9, "lowest_plasma_frequency_eV": 2.17, "highest_plasma_frequency_eV": 3.39, "resistivity_times_mean_free_path_along_best_axis_1e-16_ohm_m2": 26.4, "resistivity_times_mean_free_path_along_worst_axis_1e-16_ohm_m2": 55.5}, "ground_state": {"method": "r²SCAN", "program": "dft", "energy_above_hull_meV_per_atom": 1, "magnetic_order": "none"}, "notes_on_the_results": {"notes": ["The plasma frequency is 3.39 eV in the ab plane and 2.17 along c, with a root mean square of 3.04.", "The resistivity times λ is 26.4 × 10⁻¹⁶ Ω m² in the ab plane and 55.5 along c, with a harmonic mean of 31.9."]}, "run_times": {"this_property": ["r²SCAN single point with band energies (13 atoms, 256 k-points, bands at 51 k-points): 25 s on 4 vCPUs (AMD EPYC).", "r²SCAN single point with band energies, 4 runs (13 atoms, 256 k-points): from 17 s (bands at 119 k-points) to 21 s (bands at 320 k-points) on 16 vCPUs (AMD EPYC), summing to 76 s.", "BoltzTraP2, band interpolation and Boltzmann transport, 3 runs (13 atoms): from 5 s (6 bands, 51 irreducible k-points) to 6 s (6 bands, 273 irreducible k-points) on 4 vCPUs (AMD EPYC), summing to 17 s.", "Together these used 23 vCPU-minutes."]}}